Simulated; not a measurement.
{"subject": "A step of wet etching: the Si–N bond of Si(NHSiH₃)₂F–NHSiH₃, attacked in water by H₂PO₄⁻, with 3 further water molecules", "context": "The cluster is a free molecule that stands for one site of silicon nitride, with no lattice to hold it. The etchant is met in hot phosphoric acid. Clusters and etchants are crossed systematically, so this needn't be a workable etch, and one step's rate isn't a film's etch rate.", "cluster_smiles": "F[Si:1](N[SiH3])(N[SiH3])[NH:2][SiH3]", "etchant_smiles": "[O-:3]P(O)(O)=O", "numbered_atoms": "1 is the centre, 2 leaves it, and 3 or an atom like it attacks. Protons on N, O, S and halogens are free to move, so the names are of the starting forms.", "total_charge": -1, "method": {"search": "A learned potential (OrbMol-v2), with a correction for the solvent that we fitted to DFT, searched at random for the complexes, intermediates and saddles, with protons passing directly or by way of the other molecules. It kept only paths on which the named etchant breaks the named bond, though a water may bind the centre too, and which leave the cluster's other bonds whole. So an attack by another of the molecules, on another bond or on a capping group may be faster. Most of that search ran on a quicker network that we taught to copy the potential, which then refined the lowest. All structures are closed shells, so no path by way of radicals, or of the solid's own electrons and holes, was searched.", "structures_and_vibrations": "B3LYP-D4 in PySCF, in a C-PCM continuum of water with SMD's radii (but at least 2 Å for metals), then converged the lowest candidates, followed each saddle downhill to both its ends by relaxations in short steps, and gave the vibrations, by differences of its forces. Its basis is def2-SVP on H to F, and def2-TZVP on heavier atoms without the main groups' f functions, with diffuse functions on N, chalcogens and halogens. Every structure, vibration and energy here is from DFT or beyond. ", "energies": "Final energies are single points by PySCF, in the def2-TZVPD basis with density fitting, in SMD's continuum of water at 25 °C, with SMD18's radii for Br and I and at least 2 Å for each metal. Elements past Kr have def2's scalar-relativistic core potentials, and there is no other relativity, no spin–orbit coupling and no counterpoise correction. The second continuum is C-PCM, with 1.2 times the van der Waals radii (1.32 Å for H, and at least 2.4 Å for metals) and no surface tensions. The values in a vacuum are on the same structures. There most ions with two or more negative charges don't bind their last electrons, which only the basis holds in. CCSD(T) is a composite estimate of its basis limit in a vacuum, with ωB97M-V's solvation energy added: Hartree–Fock in quadruple zeta, MP2's correlation extrapolated from triple and quadruple zeta (both by PySCF), and Psi4's DLPNO-CCSD(T) less its local MP2 in triple zeta, with its normal cut-offs, but for a tight one on pairs and looser ones on triples. The bases are jun-cc-pV(n+d)Z for H, B to F and Al to Cl, cc-pwCVnZ for the d block, and aug-cc-pwCVnZ less its highest diffuse shell for the heavier p block, with core potentials from Cu on. The d block's outer cores and the heavier p block's d shells are correlated, and other cores are frozen. On 14 small reactions of ours, the local approximation was 0.014 eV (0.6% of their mean size) from canonical CCSD(T) on average, and at most 0.04 eV (3%), and bound every complex a little too weakly.", "charges_and_bond_orders": "Charges, Wiberg's bond orders (both in intrinsic atomic orbitals) and frontier levels are ωB97M-V's in SMD. Atoms are numbered by their lines in that point's own structure, and angles are in degrees.", "free_energies": "A free energy adds to each method's energy the zero-point and thermal terms of a rigid rotor and harmonic oscillator, with Grimme's free-rotor entropy for soft modes, at 1 mol/L. Each state is the lowest arrangement that was found for it, with no symmetry number or entropy of conformers, so values are for one bond. Changes of conformer and of hydrogen bonds, the moves of protons away from an intermediate's centre or within the reactants' and products' complexes, and a metal's uptake of water are all taken to be fast.", "barriers_and_rates": "The barrier is the largest rise in free energy along the path, from the separate reactants, their complex, or any intermediate that is reached before that rise's top. B3LYP-D4, with estimated thermal terms, judges which minima off the path are so reached. But where such a minimum seemed deep enough to raise the barrier, and its way in lay within about 30 kJ/mol of that top, ωB97M-V at 25 °C settles it for all methods. Every method's barrier is along the path that is lowest by ωB97M-V, which needn't be its own lowest. Rates are Eyring's, with no tunnelling or recrossing. The continuum is that of pure water at 25 °C at every temperature, which is a rough stand-in for a hot or concentrated bath, and its own entropy is counted in the energy. Bringing molecules together costs a gas's entropy here, so a barrier from the separate reactants probably grows too fast with temperature, by roughly 15 kJ/mol in 100 K, and these rates give no reliable activation energy."}, "known_errors": "These calculations missed their check against measurements, in every method. On 31 measured rates of molecules in water, ωB97M-V's barriers are 13 kJ/mol (17%) off on average, which is over a hundredfold in rate. It orders 49 of 53 clearly different pairs of molecules' rates rightly, but its differences are about as far off as the measured ones are large. Against 19 etch rates of Si, Ge and their compounds, each taken as one site's barrier, it's 27 kJ/mol (30%) off, and orders only 16 of 21 clear pairs rightly, so it doesn't predict selectivities. Its 22 activation energies are 30 kJ/mol (51%) too low on average. No molecule tested an oxidation, fluoride's attack on Si, or any bond of Si or Ge but Si–O, and nothing tested HfO₂, ZrO₂, a low-k film or any III–V compound but AlN. For Si–N bonds, ωB97M-V's barriers are 38 kJ/mol (40%) too low on average against six etch rates of silicon nitride, and they wrongly make it faster than silica in dilute HF. In our own tests, three new searches in place of the one, with an earlier and less thorough way of following them up, moved 102 barriers by 4 kJ/mol (6%) on average, 13 of them by over 10, and by at most 26. Converging and vibrating the structures again in a triple-zeta basis on every atom moved 21 smaller cases' barriers by 1.2 kJ/mol (1.4%) on average, and by at most 4. The forces leave out the grid's response. Adding it, on a finer grid, moved 34 structures' free energies by 0.3 kJ/mol on average (0.4% of a typical barrier), and by at most 3.", "separate_reactants": {"about": "The zero of every level is the cluster alone at 1 mol/L, and the etchant together with its waters at 1 mol/L, each in the continuum.", "cluster": {"centre": "Si2", "centre's_charge": 1.86, "centre's_neighbours": [{"atoms": "Si2–N7", "group": "NH(Si), which leaves", "length_ang": 1.703, "bond_order": 0.79, "charge": -1.2, "hydrogen_bonds_accepted": 0}, {"atoms": "Si2–F1", "group": "F", "length_ang": 1.627, "bond_order": 0.61, "charge": -0.59, "hydrogen_bonds_accepted": 0, "angle_from_the_leaving_atom": 109}, {"atoms": "Si2–N3", "group": "NH(Si)", "length_ang": 1.703, "bond_order": 0.79, "charge": -1.2, "hydrogen_bonds_accepted": 0, "angle_from_the_leaving_atom": 111}, {"atoms": "Si2–N5", "group": "NH(Si)", "length_ang": 1.704, "bond_order": 0.79, "charge": -1.2, "hydrogen_bonds_accepted": 0, "angle_from_the_leaving_atom": 110}], "highest_filled_eV": -10.02, "lowest_empty_eV": 0.86}, "etchant_with_its_waters": {"molecules": "H₂PO₄⁻ + 3 H₂O", "highest_filled_eV": -10.132}}, "mechanism": "associative: the centre takes a new group, and the bond breaks afterwards", "lowest_path_found": [{"point": "the reactants' complex", "molecules": "Si₄H₁₂N₃F + H₂PO₄⁻ + 3 H₂O", "free_energy_at_25_C_kJ_per_mol": {"ωB97M-V": 19.1, "PBE0-D3(BJ)": 14.8, "r²SCAN-D4": 13.6, "LC-ωPBE-D3(BJ)": 17.1, "ωB97M-V in C-PCM": 20.9}, "energy_without_thermal_terms_by_ωB97M-V_kJ_per_mol": -34.1, "centre": "Si2", "centre's_charge": 1.83, "centre's_neighbours": [{"atoms": "Si2–N7", "group": "NH(Si), which leaves", "length_ang": 1.694, "bond_order": 0.83, "charge": -1.2, "hydrogen_bonds_accepted": 0}, {"atoms": "Si2–F1", "group": "F", "length_ang": 1.633, "bond_order": 0.6, "charge": -0.59, "hydrogen_bonds_accepted": 0, "angle_from_the_leaving_atom": 110}, {"atoms": "Si2–N3", "group": "NH(Si)", "length_ang": 1.697, "bond_order": 0.79, "charge": -1.21, "hydrogen_bonds_accepted": 0, "angle_from_the_leaving_atom": 115}, {"atoms": "Si2–N5", "group": "NH(Si)", "length_ang": 1.727, "bond_order": 0.76, "charge": -1.17, "hydrogen_bonds_accepted": 1, "angle_from_the_leaving_atom": 109}], "imaginary_modes_counted_as_real_per_cm": ["10i"]}, {"point": "saddle 1", "what": "Between the two ends of its descents, Si2–O13 forms.", "unstable_mode_per_cm": "59i", "that_mode_mostly_changes": ["Si2–O13"], "free_energy_at_25_C_kJ_per_mol": {"ωB97M-V": 36.6, "PBE0-D3(BJ)": 39.1, "r²SCAN-D4": 35.1, "LC-ωPBE-D3(BJ)": 37.2, "ωB97M-V in C-PCM": 36.7}, "energy_without_thermal_terms_by_ωB97M-V_kJ_per_mol": -33.8, "centre": "Si2", "centre's_charge": 1.81, "centre's_neighbours": [{"atoms": "Si2–N7", "group": "NH(Si), which leaves", "length_ang": 1.748, "bond_order": 0.71, "charge": -1.17, "hydrogen_bonds_accepted": 1}, {"atoms": "Si2–F1", "group": "F", "length_ang": 1.667, "bond_order": 0.55, "charge": -0.61, "hydrogen_bonds_accepted": 0, "angle_from_the_leaving_atom": 102}, {"atoms": "Si2–N3", "group": "NH(Si)", "length_ang": 1.708, "bond_order": 0.81, "charge": -1.17, "hydrogen_bonds_accepted": 0, "angle_from_the_leaving_atom": 115}, {"atoms": "Si2–N5", "group": "NH(Si)", "length_ang": 1.71, "bond_order": 0.78, "charge": -1.18, "hydrogen_bonds_accepted": 0, "angle_from_the_leaving_atom": 111}, {"atoms": "Si2–O13", "group": "O(P)", "length_ang": 2.436, "bond_order": 0.14, "charge": -1.01, "hydrogen_bonds_accepted": 1, "angle_from_the_leaving_atom": 88}]}, {"point": "intermediate 1", "what": "an adduct", "molecules": "Si₄H₁₄PN₃O₄F⁻ + 3 H₂O", "free_energy_at_25_C_kJ_per_mol": {"ωB97M-V": 17.7, "PBE0-D3(BJ)": 19.5, "r²SCAN-D4": 13.0, "LC-ωPBE-D3(BJ)": 17.0, "ωB97M-V in C-PCM": 14.2}, "energy_without_thermal_terms_by_ωB97M-V_kJ_per_mol": -58.5, "centre": "Si2", "centre's_charge": 1.77, "centre's_neighbours": [{"atoms": "Si2–N7", "group": "NH(Si), which leaves", "length_ang": 1.757, "bond_order": 0.71, "charge": -1.16, "hydrogen_bonds_accepted": 1}, {"atoms": "Si2–F1", "group": "F", "length_ang": 1.75, "bond_order": 0.44, "charge": -0.63, "hydrogen_bonds_accepted": 0, "angle_from_the_leaving_atom": 90}, {"atoms": "Si2–N3", "group": "NH(Si)", "length_ang": 1.759, "bond_order": 0.71, "charge": -1.16, "hydrogen_bonds_accepted": 1, "angle_from_the_leaving_atom": 118}, {"atoms": "Si2–N5", "group": "NH(Si)", "length_ang": 1.735, "bond_order": 0.76, "charge": -1.18, "hydrogen_bonds_accepted": 0, "angle_from_the_leaving_atom": 121}, {"atoms": "Si2–O9", "group": "O(P)", "length_ang": 1.856, "bond_order": 0.44, "charge": -0.98, "hydrogen_bonds_accepted": 0, "angle_from_the_leaving_atom": 90}]}, {"point": "saddle 2", "what": "Between the two ends of its descents, H30 moves from O14 to N7.", "unstable_mode_per_cm": "526i", "that_mode_mostly_changes": ["N7–H30", "O14–H30"], "free_energy_at_25_C_kJ_per_mol": {"ωB97M-V": 33.4, "PBE0-D3(BJ)": 27.5, "r²SCAN-D4": 20.2, "LC-ωPBE-D3(BJ)": 26.0, "ωB97M-V in C-PCM": 33.7}, "energy_without_thermal_terms_by_ωB97M-V_kJ_per_mol": -32.6, "centre": "Si2", "centre's_charge": 1.78, "centre's_neighbours": [{"atoms": "Si2–N7", "group": "NH(Si), which leaves", "length_ang": 1.814, "bond_order": 0.61, "charge": -1.1, "hydrogen_bonds_accepted": 1}, {"atoms": "Si2–F1", "group": "F", "length_ang": 1.749, "bond_order": 0.45, "charge": -0.65, "hydrogen_bonds_accepted": 0, "angle_from_the_leaving_atom": 89}, {"atoms": "Si2–N3", "group": "NH(Si)", "length_ang": 1.729, "bond_order": 0.77, "charge": -1.18, "hydrogen_bonds_accepted": 0, "angle_from_the_leaving_atom": 118}, {"atoms": "Si2–N5", "group": "NH(Si)", "length_ang": 1.735, "bond_order": 0.76, "charge": -1.18, "hydrogen_bonds_accepted": 0, "angle_from_the_leaving_atom": 118}, {"atoms": "Si2–O12", "group": "O(P)", "length_ang": 1.825, "bond_order": 0.46, "charge": -0.99, "hydrogen_bonds_accepted": 0, "angle_from_the_leaving_atom": 88}], "other_changing_bonds": [{"atoms": "N7–H30", "length_ang": 1.417, "bond_order": 0.32}, {"atoms": "O14–H30", "length_ang": 1.131, "bond_order": 0.52}]}, {"point": "intermediate 2", "what": "an adduct", "molecules": "Si₄H₁₄PN₃O₄F⁻ + 3 H₂O", "free_energy_at_25_C_kJ_per_mol": {"ωB97M-V": -0.2, "PBE0-D3(BJ)": 4.2, "r²SCAN-D4": -3.8, "LC-ωPBE-D3(BJ)": -1.6, "ωB97M-V in C-PCM": 4.0}, "energy_without_thermal_terms_by_ωB97M-V_kJ_per_mol": -74.7, "centre": "Si2", "centre's_charge": 1.78, "centre's_neighbours": [{"atoms": "Si2–N7", "group": "NH₂(Si), which leaves", "length_ang": 2.003, "bond_order": 0.42, "charge": -0.94, "hydrogen_bonds_accepted": 0}, {"atoms": "Si2–F1", "group": "F", "length_ang": 1.745, "bond_order": 0.44, "charge": -0.59, "hydrogen_bonds_accepted": 1, "angle_from_the_leaving_atom": 179}, {"atoms": "Si2–N3", "group": "NH(Si)", "length_ang": 1.726, "bond_order": 0.78, "charge": -1.17, "hydrogen_bonds_accepted": 0, "angle_from_the_leaving_atom": 90}, {"atoms": "Si2–N5", "group": "NH(Si)", "length_ang": 1.724, "bond_order": 0.78, "charge": -1.18, "hydrogen_bonds_accepted": 0, "angle_from_the_leaving_atom": 91}, {"atoms": "Si2–O13", "group": "O(P)", "length_ang": 1.687, "bond_order": 0.62, "charge": -0.98, "hydrogen_bonds_accepted": 0, "angle_from_the_leaving_atom": 87}]}, {"point": "saddle 3", "what": "Between the two ends of its descents, Si2–N7 breaks.", "unstable_mode_per_cm": "55i", "that_mode_mostly_changes": ["Si2–N7"], "free_energy_at_25_C_kJ_per_mol": {"ωB97M-V": 0.6, "PBE0-D3(BJ)": 7.1, "r²SCAN-D4": -1.4, "LC-ωPBE-D3(BJ)": 3.6, "ωB97M-V in C-PCM": 3.9}, "energy_without_thermal_terms_by_ωB97M-V_kJ_per_mol": -55.7, "centre": "Si2", "centre's_charge": 1.86, "centre's_neighbours": [{"atoms": "Si2–N7", "group": "NH₂(Si), which leaves", "length_ang": 2.805, "bond_order": 0.1, "charge": -1.01, "hydrogen_bonds_accepted": 0}, {"atoms": "Si2–F1", "group": "F", "length_ang": 1.651, "bond_order": 0.56, "charge": -0.58, "hydrogen_bonds_accepted": 1, "angle_from_the_leaving_atom": 178}, {"atoms": "Si2–N3", "group": "NH(Si)", "length_ang": 1.698, "bond_order": 0.81, "charge": -1.18, "hydrogen_bonds_accepted": 0, "angle_from_the_leaving_atom": 81}, {"atoms": "Si2–N5", "group": "NH(Si)", "length_ang": 1.697, "bond_order": 0.81, "charge": -1.19, "hydrogen_bonds_accepted": 0, "angle_from_the_leaving_atom": 80}, {"atoms": "Si2–O13", "group": "O(P)", "length_ang": 1.646, "bond_order": 0.69, "charge": -0.98, "hydrogen_bonds_accepted": 0, "angle_from_the_leaving_atom": 77}]}, {"point": "the products' complex", "molecules": "Si₃H₈PN₂O₄F²⁻ + SiH₆N⁺ + 3 H₂O", "free_energy_at_25_C_kJ_per_mol": {"ωB97M-V": -6.9, "PBE0-D3(BJ)": -11.6, "r²SCAN-D4": -16.0, "LC-ωPBE-D3(BJ)": -10.1, "ωB97M-V in C-PCM": 1.0}, "energy_without_thermal_terms_by_ωB97M-V_kJ_per_mol": -71.7, "centre": "Si2", "centre's_charge": 1.89, "centre's_neighbours": [{"atoms": "Si2–N7", "group": "NH₃(Si), which leaves", "length_ang": 4.253, "bond_order": 0, "charge": -0.81, "hydrogen_bonds_accepted": 0}, {"atoms": "Si2–F1", "group": "F", "length_ang": 1.625, "bond_order": 0.6, "charge": -0.59, "hydrogen_bonds_accepted": 0}, {"atoms": "Si2–N3", "group": "NH(Si)", "length_ang": 1.693, "bond_order": 0.81, "charge": -1.2, "hydrogen_bonds_accepted": 0}, {"atoms": "Si2–N5", "group": "NH(Si)", "length_ang": 1.7, "bond_order": 0.78, "charge": -1.21, "hydrogen_bonds_accepted": 0}, {"atoms": "Si2–O13", "group": "O(P)", "length_ang": 1.628, "bond_order": 0.74, "charge": -0.99, "hydrogen_bonds_accepted": 0}]}], "barrier": {"at_25_C_kJ_per_mol": {"ωB97M-V": 36.6, "PBE0-D3(BJ)": 39.1, "r²SCAN-D4": 35.1, "LC-ωPBE-D3(BJ)": 37.2, "ωB97M-V in C-PCM": 36.7}, "range_over_the_methods_kJ_per_mol": 4.0, "that_range_as_percent_of_ωB97M-V's_barrier": 11, "by_ωB97M-V_it_runs": "from the separate reactants to saddle 1", "its_parts_by_ωB97M-V_kJ_per_mol": {"energy_in_a_vacuum": -157.3, "the_continuum": 123.5, "zero_point_energy": 11.0, "thermal_enthalpy": -2.3, "minus_T_times_entropy": 61.7}, "the_same_rise_by_the_structures'_B3LYP-D4_kJ_per_mol": 43.9}, "rates": [{"celsius": 25, "barrier_by_ωB97M-V_kJ_per_mol": 36.6, "log10_of_the_rate_per_second_with_1_mol_per_L_of_etchant": {"ωB97M-V": 6.4, "PBE0-D3(BJ)": 5.9, "r²SCAN-D4": 6.6, "LC-ωPBE-D3(BJ)": 6.3, "ωB97M-V in C-PCM": 6.4}, "log10_of_the_dilute_rate_constant_from_the_separate_reactants_by_ωB97M-V_L_per_mol_s": 6.4}, {"celsius": 80, "barrier_by_ωB97M-V_kJ_per_mol": 48.3, "log10_of_the_rate_per_second_with_1_mol_per_L_of_etchant": {"ωB97M-V": 5.7, "PBE0-D3(BJ)": 5.4, "r²SCAN-D4": 6.0, "LC-ωPBE-D3(BJ)": 5.6, "ωB97M-V in C-PCM": 5.7}}, {"celsius": 160, "barrier_by_ωB97M-V_kJ_per_mol": 65.1, "log10_of_the_rate_per_second_with_1_mol_per_L_of_etchant": {"ωB97M-V": 5.1, "PBE0-D3(BJ)": 4.8, "r²SCAN-D4": 5.3, "LC-ωPBE-D3(BJ)": 5.0, "ωB97M-V in C-PCM": 5.1}}], "net_reaction": {"about": "That bond's reaction with the neutral reagent, between separate molecules in the continuum with no explicit water, each at 1 mol/L but for water, which is pure. Against eight measured equilibria, ωB97M-V's net reactions are 28 kJ/mol (109%) too favourable for the four in which HF replaces a borate's OH, and 6 (47%) off on average for the rest.", "smiles": "F[Si](N[SiH3])(N[SiH3])N[SiH3] + O=P(O)(O)O >> N[SiH3] + O=P(O)(O)O[Si](F)(N[SiH3])N[SiH3]", "free_energy_at_25_C_kJ_per_mol": {"ωB97M-V": -28.6, "PBE0-D3(BJ)": -25.2, "r²SCAN-D4": -29.8, "LC-ωPBE-D3(BJ)": -26.6, "CCSD(T)": -29.2, "ωB97M-V in C-PCM": -28.7}, "energy_without_thermal_terms_by_ωB97M-V_kJ_per_mol": -34.6}, "other_saddles_or_held_points": {"about": "These are the structures' own B3LYP-D4 energies, with no thermal terms, above the reactants' complex. None is on the paths above.", "list": [{"between": ["intermediate 1", "an adduct"], "is_a_saddle": true, "energy_kJ_per_mol": 13.5, "changing_bonds_ang": ["N–H 1.44", "O–H 1.36", "O–H 1.12", "O–H 1.09"]}, {"between": ["the reactants' complex", "intermediate 2"], "is_a_saddle": true, "energy_kJ_per_mol": 32.3, "changing_bonds_ang": ["Si–O 2.41"]}]}, "starts_in_the_search": 9962, "series": ["SiF–NHSiH₃, with F or NHSiH₃ on the centre, in which what changes is the number of NHSiH₃ groups on the centre", "Si(NHSiH₃)₂F–NHSiH₃ with each etchant"], "structures_ang": {"the separate cluster": ["F 2.335 0.497 1.567", "Si 1.005 0.212 0.675", "N 0.763 -1.472 0.594", "Si -0.725 -2.318 0.884", "N 1.253 0.856 -0.883", "Si 0.947 0.055 -2.392", "N -0.323 0.971 1.425", "Si -1.495 1.994 0.653", "H 1.566 -2.056 0.354", "H -1.124 -2.294 2.315", "H -0.524 -3.727 0.468", "H -1.836 -1.725 0.099", "H 1.613 1.810 -0.951", "H 1.922 -1.033 -2.667", "H 1.054 1.072 -3.465", "H -0.410 -0.544 -2.410", "H -0.460 0.817 2.426", "H -0.924 3.302 0.241", "H -2.584 2.236 1.629", "H -2.053 1.347 -0.560"], "the reactants' complex": ["F -2.235 -2.057 1.754", "Si -1.241 -1.310 0.696", "N 0.112 -0.933 1.647", "Si 0.377 -1.039 3.351", "N -2.019 0.121 0.125", "Si -2.353 1.519 1.131", "N -0.917 -2.331 -0.617", "Si 0.203 -3.651 -0.650", "O 1.184 -0.420 -2.894", "P 1.262 0.654 -1.846", "O 1.802 0.252 -0.495", "O 2.103 1.858 -2.467", "O -0.176 1.350 -1.652", "O -1.278 -1.404 -3.444", "O 2.004 2.202 1.348", "O 2.437 3.866 -0.765", "H 0.874 -0.531 1.086", "H 0.394 -2.446 3.830", "H 1.689 -0.417 3.647", "H -0.683 -0.330 4.114", "H -2.749 -0.049 -0.576", "H -3.149 1.175 2.337", "H -1.071 2.112 1.572", "H -3.109 2.489 0.307", "H -1.237 -2.014 -1.543", "H 1.577 -3.243 -1.046", "H -0.263 -4.672 -1.621", "H 0.271 -4.246 0.706", "H 1.910 1.447 0.707", "H -0.794 0.858 -1.049", "H -1.872 -0.644 -3.538", "H -0.383 -1.005 -3.283", "H 1.123 2.305 1.738", "H 2.233 2.637 -1.845", "H 1.720 4.514 -0.849", "H 2.253 3.381 0.081"], "saddle 1": ["F 1.905 -2.449 1.530", "Si 0.872 -1.535 0.595", "N -0.558 -2.421 0.891", "Si -2.188 -2.288 0.323", "N 1.283 -0.010 1.252", "Si 2.393 0.355 2.525", "N 1.544 -1.731 -1.006", "Si 3.071 -0.995 -1.445", "O -2.270 0.818 -2.311", "P -0.916 0.444 -1.789", "O 0.089 1.682 -1.873", "O -0.251 -0.609 -2.783", "O -0.862 -0.132 -0.387", "O -1.924 1.690 1.378", "O -3.867 2.193 -0.577", "O 0.033 3.226 0.276", "H -0.399 -3.234 1.487", "H -2.346 -2.312 -1.150", "H -2.828 -3.545 0.820", "H -2.990 -1.183 0.897", "H 0.766 0.781 0.877", "H 3.781 -0.073 2.212", "H 2.020 -0.277 3.818", "H 2.380 1.829 2.701", "H 1.472 -2.701 -1.329", "H 2.899 0.470 -1.557", "H 3.470 -1.553 -2.760", "H 4.154 -1.266 -0.465", "H 0.098 2.273 -1.057", "H 0.446 -1.113 -2.265", "H -2.689 1.965 0.823", "H -1.555 0.933 0.863", "H -3.309 1.719 -1.247", "H -3.895 3.112 -0.882", "H -0.666 2.751 0.799", "H 0.836 3.184 0.818"], "intermediate 1": ["F 0.310 0.315 2.680", "Si 0.242 0.427 0.935", "N 1.134 -1.085 0.826", "Si 1.547 -2.072 2.189", "N 1.079 1.947 0.970", "Si 1.390 3.039 -0.323", "N -1.512 0.362 0.991", "Si -2.457 0.415 2.440", "O 0.169 0.602 -0.911", "P 0.250 -0.137 -2.250", "O 1.735 -0.075 -2.778", "O 0.027 -1.686 -1.972", "O -0.683 0.397 -3.285", "O 3.413 -0.389 -0.768", "O -3.284 -0.274 -2.623", "O -2.226 -1.936 -0.675", "H 0.970 -1.627 -0.023", "H 0.398 -2.519 3.020", "H 2.529 -1.404 3.078", "H 2.191 -3.299 1.645", "H 1.316 2.288 1.900", "H 0.175 3.496 -1.048", "H 2.012 4.248 0.287", "H 2.345 2.530 -1.339", "H -1.968 0.772 0.176", "H -2.271 -0.805 3.264", "H -2.211 1.597 3.310", "H -3.885 0.471 2.024", "H 2.432 -0.181 -2.052", "H -0.846 -1.883 -1.489", "H 3.803 0.464 -0.517", "H 2.737 -0.579 -0.068", "H -3.704 -0.717 -3.375", "H -2.389 -0.006 -2.947", "H -2.014 -1.283 0.033", "H -2.754 -1.411 -1.324"], "saddle 2": ["F -1.579 2.348 -0.070", "Si -0.963 0.754 -0.440", "N 0.648 1.383 -0.402", "Si 1.128 2.994 -0.055", "N -1.942 0.657 -1.868", "Si -2.003 -0.631 -3.007", "N -1.669 0.150 1.119", "Si -2.845 -1.166 1.111", "O 2.087 -1.173 -1.138", "P 0.838 -1.872 -0.656", "O 0.512 -3.122 -1.628", "O -0.409 -0.950 -0.791", "O 0.924 -2.488 0.725", "O 0.218 -0.825 2.519", "O 3.782 -0.066 0.636", "O 2.350 0.662 2.817", "H 1.394 0.739 -0.661", "H 2.614 3.038 -0.143", "H 0.757 3.445 1.315", "H 0.605 4.014 -1.004", "H -2.526 1.466 -2.068", "H -0.697 -0.946 -3.646", "H -2.548 -1.907 -2.474", "H -2.921 -0.191 -4.096", "H -2.054 0.943 1.639", "H -3.775 -1.091 -0.039", "H -2.151 -2.471 1.093", "H -3.628 -1.053 2.366", "H 0.500 -2.883 -2.570", "H -0.605 -0.321 1.928", "H 0.993 -0.188 2.648", "H 0.554 -1.547 1.866", "H 3.164 -0.489 -0.020", "H 4.146 0.704 0.174", "H 2.889 0.462 2.005", "H 2.211 1.621 2.815"], "intermediate 2": ["F -1.146 -0.519 1.328", "Si -0.658 -0.396 -0.343", "N -0.604 -2.119 -0.427", "Si -0.855 -3.212 0.890", "N -2.028 0.598 -0.669", "Si -3.260 1.052 0.457", "N -0.061 -0.267 -2.251", "Si 1.673 -0.625 -2.581", "O 1.126 2.816 -0.526", "P 1.351 1.773 0.531", "O 0.438 2.196 1.776", "O 2.773 1.543 0.974", "O 0.794 0.358 0.069", "O -0.249 2.567 -2.796", "O 2.985 -0.461 2.768", "O 0.397 0.151 3.502", "H -0.407 -2.571 -1.317", "H -0.629 -4.581 0.352", "H 0.095 -3.001 2.012", "H -2.230 -3.172 1.450", "H -2.158 0.964 -1.609", "H -3.988 -0.108 1.031", "H -4.242 1.875 -0.299", "H -2.761 1.873 1.589", "H -0.676 -0.837 -2.843", "H 2.126 -1.721 -1.704", "H 2.441 0.613 -2.362", "H 1.773 -1.043 -3.999", "H 1.309 -0.181 3.312", "H -0.173 -0.306 2.854", "H 0.342 2.848 -3.509", "H 2.968 0.252 2.072", "H 3.045 -1.292 2.274", "H -0.222 0.715 -2.558", "H 0.271 2.704 -1.958", "H 0.437 1.515 2.510"], "saddle 3": ["F -1.251 -1.067 1.329", "Si -0.591 -0.654 -0.127", "N -0.380 -2.197 -0.805", "Si -0.514 -3.735 -0.016", "N -1.767 0.426 -0.702", "Si -3.240 0.890 0.089", "N 0.594 0.115 -2.550", "Si 2.053 -0.754 -2.921", "O 1.436 2.295 -0.648", "P 1.374 1.519 0.636", "O 0.237 2.192 1.533", "O 2.650 1.347 1.410", "O 0.824 0.038 0.351", "O -0.697 3.597 -1.730", "O 2.338 -0.039 3.711", "O -0.320 0.596 3.581", "H -0.204 -2.233 -1.807", "H -1.913 -4.077 0.354", "H -0.011 -4.761 -0.961", "H 0.296 -3.766 1.227", "H -1.567 0.924 -1.566", "H -3.002 1.564 1.390", "H -4.114 -0.282 0.349", "H -3.942 1.830 -0.817", "H -0.082 0.191 -3.312", "H 2.894 -0.796 -1.704", "H 2.861 -0.164 -4.024", "H 1.677 -2.132 -3.325", "H 0.604 0.264 3.717", "H -0.765 -0.109 3.080", "H -1.363 3.686 -1.033", "H 2.521 0.435 2.855", "H 2.545 -0.969 3.534", "H 0.762 1.047 -2.156", "H 0.051 3.116 -1.298", "H 0.006 1.660 2.355"], "the products' complex": ["F 0.523 2.795 -1.019", "Si 0.577 1.294 -0.400", "N 2.155 0.891 0.066", "Si 3.250 -0.163 -0.759", "N 0.016 0.321 -1.676", "Si -0.137 0.718 -3.355", "N -3.190 -0.636 0.019", "Si -3.546 0.625 -1.242", "O -0.037 1.148 3.376", "P -0.698 0.443 2.211", "O -2.219 0.386 2.290", "O -0.074 -0.920 1.890", "O -0.410 1.380 0.892", "O 2.685 1.120 3.097", "O 2.367 -1.666 2.665", "O -0.843 -2.186 -0.291", "H 2.416 1.121 1.034", "H 3.305 0.172 -2.203", "H 2.876 -1.599 -0.645", "H 4.596 0.009 -0.159", "H -3.999 -1.240 0.208", "H 1.121 1.295 -3.893", "H -1.216 1.709 -3.603", "H -0.458 -0.532 -4.084", "H -2.397 -1.273 -0.237", "H -3.264 0.013 -2.553", "H -4.978 0.949 -1.086", "H -2.687 1.783 -0.958", "H 1.706 1.204 3.236", "H -0.189 -0.654 -1.431", "H 2.796 0.154 2.979", "H -0.522 -1.797 0.576", "H -2.883 -0.207 0.963", "H 2.777 -2.111 1.909", "H -0.875 -3.145 -0.166", "H 1.456 -1.401 2.350"]}, "run_times": ["search by a learned potential (OrbMol-v2) plus a model of solvation (36 atoms): 879 s on 32 vCPUs (Intel Xeon).", "convergence of saddles, with the descents to their ends, by B3LYP-D4 in C-PCM water, in PySCF, 5 runs (36 atoms): 642 to 1,722 s each on 16 vCPUs (AMD EPYC, Intel Xeon).", "relaxation of the lowest candidates by B3LYP-D4 in C-PCM water, in PySCF, 5 runs (36 atoms): 666 to 1,339 s each on 16 vCPUs (AMD EPYC).", "vibrations by B3LYP-D4 in C-PCM water, in PySCF, 14 runs (36 atoms): 833 to 1,634 s each on 32 vCPUs (AMD EPYC, Intel Xeon).", "def2-TZVPD single points in PySCF, in four functionals in SMD water, and in ωB97M-V also in C-PCM and a vacuum, 9 runs (36 atoms): 1,208 to 1,877 s each on 8 vCPUs (AMD EPYC, Intel Xeon).", "search by a learned potential (OrbMol-v2) plus a model of solvation, 3 runs (16 to 21 atoms): 217 to 438 s each on 16 vCPUs (AMD EPYC, Intel Xeon).", "relaxation of the lowest candidates by B3LYP-D4 in C-PCM water, in PySCF, 2 runs (20 to 21 atoms): 279 to 386 s each on 8 vCPUs (AMD EPYC).", "vibrations by B3LYP-D4 in C-PCM water, in PySCF, 3 runs (16 to 21 atoms): 207 to 576 s each on 16 vCPUs (AMD EPYC).", "relaxation of the lowest candidates by B3LYP-D4 in C-PCM water, in PySCF, 3 runs (7 to 16 atoms): 19 to 199 s each on 4 vCPUs (AMD EPYC).", "search by a learned potential (OrbMol-v2) plus a model of solvation, 2 runs (7 to 8 atoms): 22 to 161 s each on 4 vCPUs (AMD EPYC).", "vibrations by B3LYP-D4 in C-PCM water, in PySCF, 2 runs (7 to 8 atoms): 32 to 79 s each on 4 vCPUs (AMD EPYC).", "def2-TZVPD single points in PySCF, in four functionals in SMD water, and in ωB97M-V also in C-PCM and a vacuum, 5 runs (7 to 21 atoms): 45 to 701 s each on 4 vCPUs (AMD EPYC)."]}